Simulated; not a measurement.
{"material": "amorphous SiO₂/largely crystalline HfO₂ with an oxide layer of 50% Dy and 50% Po", "family": "dipole layers between amorphous silica and largely crystalline hafnia", "design": {"dopant": "Dy", "codopant": "Po", "share": 50}, "added_cations_1e14_per_cm2": {"Dy": 3.63, "Po": 3.63}, "method": "Learned potentials made this structure. NEP89 quenched the two films, and PET-MAD relaxed them, and then, with every mass set to 25 u, melted the middle of the stack at 5000 K, held it at 3200 K for 4.5 ps, cooled it to 1400 K in 9 ps and then to 100 K, and relaxed it. r²SCAN in our DFT code at 500 eV (PAW, Γ point, dipole correction) then relaxed it for up to 12 steps, towards 0.12 eV/Å. Atoms tagged 0 stayed where the potentials put them, and those tagged 2 moved as one body. The undoped stacks' and crystalline oxides' values were calculated beforehand in our DFT code, with the same PAW files. A threshold shift is the vacuum step of a blank, which is the same stack with a layer of HfO₂, less this stack's. The learned potential is poor for open 4f shells, so it melted Y in place of Dy, and only the DFT relaxation tells the two apart. There Dy is trivalent, with its 4f electrons held in the core, so their levels are left out of the gap.", "check_against_measurements": "This method missed its check: for six elements, differences between mean shifts were 0.32 V off, where 0.25 was allowed and predicting no change gives 0.44. That supports a large change's direction, and not its size. The other quantities are unchecked. Measured with Dy alone, in other stacks: about −0.25 V from a 1 nm cap, of which an unknown share reached the interface (Van Elshocht et al., Journal of Vacuum Science and Technology B 27, 209, 2009). No measured shift was compared for Po.", "limits": "There is no silicon channel, gate metal or fixed charge, and the layer was put at the interface by hand. The potentials have no explicit long-range electrostatics. PET-MAD's energies favour large dipoles more than r²SCAN's do, so it probably exaggerates differences between layers. The slab's free faces can set its gap. The melt's height is fixed by an assumed volume for each oxide, which the added thickness mostly repeats.", "note": "This is one small glass. Its step scatters from glass to glass by 0.6 to 1.2 V, depending on the layer, so only the mean of many is a prediction. A state's shares are as our DFT code divides it among the atoms, and another division would give other shares.", "caution": "Some of these results are doubtful; see the notes after them.", "zero_of_the_shifts": "The blank only adds HfO₂ to HfO₂, which should shift nothing, yet its vacuum step lies 0.26 ± 0.05 V from that of the stack with no layer, for an unknown cause. So the zero of these shifts is unsure by about that much, and those from the blank were mostly more negative than the measured ones.", "threshold_shift_of_all_cells_V": {"mean": -0.681, "standard_error": 0.073, "cells": 126, "mean_from_the_stack_with_no_layer": -0.402}, "r2SCAN": {"vacuum_step_hafnia_less_silica_eV": -0.651, "slab_gap_eV": 1.675, "highest_filled_state_shares": {"Si": 0.0, "O": 0.95, "Hf": 0.05, "Po": 0.0, "Dy": 0.0}, "lowest_empty_state_shares": {"Si": 0.02, "O": 0.46, "Hf": 0.02, "Po": 0.51, "Dy": 0.01}, "threshold_shift_V": -0.201, "largest_force_left_eV_per_angstrom": 0.085, "dopants": {"Dy": {"effective_coordination_number": 4.92, "oxygen_bond_angstrom": 2.22, "share_of_its_oxygens_on_Si": 0.53, "share_of_its_oxygens_on_Hf": 0.29}, "Po": {"effective_coordination_number": 3.4, "oxygen_bond_angstrom": 2.075, "share_of_its_oxygens_on_Si": 0.43, "share_of_its_oxygens_on_Hf": 0.43}}, "Si_O_Si_bridges": 40, "oxygens_on_one_Si": 16, "O_O_bonds": 0}, "structure_from_the_learned_potentials": {"cell_angstrom": [10.5, 10.5, 30.0], "elements": "Si O Si O O O O O O Si O O O O Si Si O Si O Si O O O O Si O Si Si O O Si O O Si Si Si O O O Si O Si O O O Si Si Si Si O O O O O O O O O O O Si Si O O Si O O Si O O O O O O O Hf Hf O O Hf O O O Hf O O Hf O Hf O O Hf O Hf O O Hf Hf O O Hf O O Hf O O O O Hf Hf Hf O O O O O Hf O Hf O O O O O O O O Hf Hf O O O Hf Hf Hf O O O O O O Hf Hf O O O O Po O Po Po O O Dy O Dy Po Dy O O O O Dy O O O", "tags": "0001010000110101000111100111100111110110010100100001100100011101111000111121211111212121212121111122121121212222111221222221121112212212122212221111111111111111111111", "positions_angstrom": [[9.522, 5.212, 6.695], [1.116, 10.161, 7.905], [8.882, 2.516, 6.688], [0.115, 7.936, 12.832], [2.77, 6.05, 5.862], [4.082, 8.307, 13.483], [8.828, 3.955, 5.911], [6.67, 3.954, 9.261], [2.35, 8.626, 5.98], [1.227, 9.735, 6.315], [0.047, 5.574, 12.02], [2.618, 2.579, 12.351], [7.623, 1.512, 6.421], [4.238, 8.369, 10.307], [9.323, 7.994, 6.634], [3.389, 4.475, 9.421], [2.025, 3.406, 5.6], [4.542, 7.228, 9.145], [2.175, 1.933, 7.65], [0.144, 8.279, 14.439], [8.672, 1.247, 10.805], [0.777, 1.704, 9.871], [4.588, 0.022, 11.719], [5.944, 7.46, 8.326], [6.15, 8.318, 6.946], [5.282, 6.185, 12.731], [9.023, 5.681, 11.43], [9.996, 7.942, 9.733], [2.874, 0.173, 9.662], [8.635, 5.38, 8.062], [1.447, 2.0, 6.193], [7.305, 9.496, 10.928], [6.053, 2.432, 11.266], [6.51, 5.376, 13.413], [2.794, 9.374, 13.593], [3.479, 9.749, 10.833], [1.71, 0.561, 5.472], [4.197, 3.113, 9.676], [3.465, 5.85, 14.582], [3.375, 7.465, 6.43], [9.518, 6.581, 5.852], [5.67, 8.975, 16.163], [7.717, 8.217, 6.527], [4.344, 5.756, 9.782], [3.365, 7.484, 8.056], [2.111, 4.739, 6.576], [1.0, 6.945, 11.89], [8.258, 4.146, 9.037], [6.875, 0.624, 7.587], [3.033, 4.495, 7.871], [9.944, 7.774, 8.14], [6.74, 5.682, 15.025], [2.329, 9.441, 12.011], [5.924, 9.937, 7.039], [8.842, 2.826, 8.286], [9.783, 9.468, 10.126], [4.935, 7.755, 5.975], [0.576, 4.932, 7.074], [10.242, 9.147, 5.946], [0.923, 7.435, 10.35], [8.392, 10.331, 10.088], [5.754, 2.681, 9.706], [5.98, 1.523, 8.579], [8.883, 6.964, 10.483], [3.803, 6.696, 13.276], [8.869, 4.303, 10.558], [7.862, 5.643, 12.575], [1.67, 0.915, 8.803], [10.326, 1.927, 6.316], [8.086, 10.448, 8.432], [2.01, 4.487, 10.271], [2.521, 6.563, 12.288], [6.552, 4.116, 19.576], [8.774, 4.957, 16.799], [1.517, 4.705, 24.523], [3.445, 6.176, 16.537], [8.523, 6.15, 22.993], [6.215, 3.763, 13.643], [7.139, 6.317, 18.224], [10.188, 7.458, 20.36], [3.138, 1.53, 18.387], [3.608, 9.677, 19.928], [6.766, 2.315, 22.517], [3.217, 0.99, 16.33], [1.511, 2.262, 24.46], [9.823, 3.062, 13.488], [3.266, 3.558, 24.099], [8.862, 3.126, 19.452], [6.767, 3.565, 24.104], [3.686, 4.199, 19.506], [5.02, 9.956, 24.52], [5.317, 5.712, 19.184], [10.264, 7.557, 22.502], [3.41, 7.795, 20.38], [8.548, 1.096, 20.962], [8.765, 8.637, 19.678], [10.276, 1.964, 20.282], [3.257, 2.427, 20.246], [6.77, 10.284, 22.706], [8.523, 9.962, 24.518], [6.921, 2.158, 20.296], [3.27, 5.029, 22.708], [10.348, 5.999, 18.907], [1.946, 10.312, 19.061], [10.267, 10.284, 22.696], [1.225, 3.412, 19.935], [3.265, 2.308, 22.512], [6.928, 8.958, 17.247], [5.021, 0.899, 22.998], [10.27, 8.811, 24.086], [1.518, 0.896, 22.985], [10.259, 2.311, 22.506], [1.853, 5.109, 17.095], [1.777, 8.555, 14.578], [6.729, 0.616, 19.113], [8.519, 2.269, 24.469], [5.021, 6.147, 22.996], [3.343, 6.591, 18.656], [3.272, 8.81, 24.09], [6.781, 7.563, 22.511], [3.274, 7.556, 22.507], [3.272, 10.28, 22.699], [5.014, 4.708, 24.528], [1.647, 1.027, 20.806], [1.325, 1.998, 15.816], [1.52, 7.514, 24.455], [5.011, 1.674, 20.831], [6.916, 9.158, 19.195], [1.788, 5.147, 19.115], [8.53, 7.519, 24.468], [6.77, 5.035, 22.714], [1.319, 8.529, 19.721], [8.518, 0.903, 22.991], [1.52, 6.142, 22.989], [8.502, 5.048, 19.092], [5.013, 2.265, 24.473], [6.561, 0.878, 13.465], [5.026, 7.515, 24.466], [8.52, 4.713, 24.524], [10.269, 5.029, 22.704], [4.74, 6.156, 20.978], [6.776, 8.812, 24.096], [10.266, 3.559, 24.096], [1.521, 9.956, 24.51], [10.124, 6.923, 15.221], [1.645, 6.317, 20.846], [4.872, 10.382, 16.354], [10.45, 3.573, 15.387], [4.588, 7.793, 16.482], [8.197, 6.843, 16.242], [6.065, 3.599, 15.908], [0.033, 0.711, 18.748], [6.486, 8.603, 14.804], [6.229, 9.391, 12.741], [4.91, 4.871, 17.05], [7.921, 2.179, 12.489], [0.985, 3.089, 11.393], [4.586, 1.848, 12.977], [3.216, 0.283, 14.243], [4.416, 2.572, 15.364], [8.654, 6.049, 20.828], [9.11, 2.276, 16.095], [10.306, 0.48, 16.54], [1.886, 10.139, 17.021], [5.429, 7.897, 19.527], [9.84, 9.54, 14.985]]}, "structure_after_r2SCAN": {"cell_angstrom": [10.5, 10.5, 30.0], "elements": "Si O Si O O O O O O Si O O O O Si Si O Si O Si O O O O Si O Si Si O O Si O O Si Si Si O O O Si O Si O O O Si Si Si Si O O O O O O O O O O O Si Si O O Si O O Si O O O O O O O Hf Hf O O Hf O O O Hf O O Hf O Hf O O Hf O Hf O O Hf Hf O O Hf O O Hf O O O O Hf Hf Hf O O O O O Hf O Hf O O O O O O O O Hf Hf O O O Hf Hf Hf O O O O O O Hf Hf O O O O Po O Po Po O O Dy O Dy Po Dy O O O O Dy O O O", "tags": "0001010000110101000111100111100111110110010100100001100100011101111000111121211111212121212121111122121121212222111221222221121112212212122212221111111111111111111111", "positions_angstrom": [[9.522, 5.212, 6.695], [1.116, 10.161, 7.905], [8.882, 2.516, 6.688], [0.228, 7.899, 12.75], [2.77, 6.05, 5.862], [4.211, 8.261, 13.355], [8.828, 3.955, 5.911], [6.67, 3.954, 9.261], [2.35, 8.626, 5.98], [1.227, 9.735, 6.315], [0.152, 5.546, 11.945], [2.615, 2.554, 12.344], [7.623, 1.512, 6.421], [4.276, 8.38, 10.284], [9.323, 7.994, 6.634], [3.399, 4.478, 9.416], [2.025, 3.406, 5.6], [4.542, 7.228, 9.145], [2.175, 1.933, 7.65], [0.312, 8.123, 14.375], [8.694, 1.23, 10.795], [0.787, 1.68, 9.881], [4.644, 0.058, 11.646], [5.944, 7.46, 8.326], [6.15, 8.318, 6.946], [5.426, 6.144, 12.645], [9.119, 5.67, 11.392], [10.057, 7.958, 9.719], [2.91, 0.186, 9.619], [8.635, 5.38, 8.062], [1.447, 2.0, 6.193], [7.355, 9.45, 10.867], [6.084, 2.442, 11.255], [6.642, 5.388, 13.399], [2.913, 9.309, 13.501], [3.532, 9.77, 10.78], [1.71, 0.561, 5.472], [4.203, 3.114, 9.686], [3.605, 5.743, 14.418], [3.375, 7.465, 6.43], [9.518, 6.581, 5.852], [5.883, 8.824, 15.992], [7.717, 8.217, 6.527], [4.358, 5.757, 9.779], [3.365, 7.484, 8.056], [2.111, 4.739, 6.576], [1.108, 6.914, 11.801], [8.258, 4.146, 9.037], [6.875, 0.624, 7.587], [3.033, 4.495, 7.871], [9.944, 7.774, 8.14], [6.982, 5.66, 14.975], [2.397, 9.426, 11.948], [5.924, 9.937, 7.039], [8.842, 2.826, 8.286], [9.843, 9.483, 10.115], [4.935, 7.755, 5.975], [0.576, 4.932, 7.074], [10.242, 9.147, 5.946], [1.002, 7.433, 10.273], [8.433, 10.32, 10.064], [5.758, 2.681, 9.7], [5.98, 1.523, 8.579], [8.966, 6.967, 10.477], [3.933, 6.649, 13.152], [8.916, 4.291, 10.532], [7.991, 5.595, 12.548], [1.67, 0.915, 8.803], [10.326, 1.927, 6.316], [8.086, 10.448, 8.432], [2.037, 4.486, 10.279], [2.632, 6.544, 12.182], [6.876, 3.887, 19.272], [9.025, 4.787, 16.622], [1.869, 4.514, 24.321], [3.676, 6.008, 16.382], [8.874, 5.959, 22.791], [6.302, 3.771, 13.629], [7.455, 6.163, 18.054], [10.51, 7.253, 20.154], [3.425, 1.339, 18.229], [3.911, 9.491, 19.739], [7.117, 2.123, 22.315], [3.436, 0.848, 16.222], [1.862, 2.07, 24.258], [9.934, 3.019, 13.418], [3.617, 3.366, 23.897], [9.215, 2.951, 19.282], [7.119, 3.373, 23.901], [4.014, 3.99, 19.29], [5.372, 9.764, 24.317], [5.618, 5.502, 18.996], [10.616, 7.366, 22.3], [3.742, 7.609, 20.192], [8.877, 0.894, 20.753], [9.095, 8.39, 19.353], [10.606, 1.783, 20.132], [3.592, 2.235, 20.088], [7.122, 10.093, 22.504], [8.874, 9.771, 24.315], [7.26, 1.956, 20.085], [3.622, 4.837, 22.505], [10.665, 5.806, 18.698], [2.231, 10.108, 18.9], [10.618, 10.092, 22.494], [1.564, 3.218, 19.785], [3.616, 2.116, 22.31], [7.144, 8.747, 17.068], [5.372, 0.707, 22.795], [10.622, 8.62, 23.883], [1.869, 0.704, 22.783], [10.61, 2.12, 22.304], [2.126, 4.893, 16.928], [1.93, 8.457, 14.475], [7.078, 0.43, 18.873], [8.87, 2.078, 24.267], [5.372, 5.955, 22.794], [3.651, 6.385, 18.47], [3.623, 8.618, 23.888], [7.132, 7.371, 22.309], [3.625, 7.364, 22.305], [3.624, 10.089, 22.497], [5.366, 4.516, 24.325], [1.979, 0.829, 20.619], [1.514, 1.853, 15.688], [1.871, 7.323, 24.253], [5.36, 1.484, 20.613], [7.222, 8.963, 19.02], [2.102, 4.935, 18.956], [8.881, 7.327, 24.266], [7.121, 4.843, 22.512], [1.63, 8.315, 19.506], [8.87, 0.711, 22.789], [1.871, 5.95, 22.787], [8.826, 4.85, 18.901], [5.364, 2.073, 24.271], [6.639, 0.927, 13.447], [5.377, 7.324, 24.264], [8.871, 4.521, 24.322], [10.62, 4.837, 22.501], [5.078, 5.943, 20.773], [7.127, 8.621, 23.893], [10.617, 3.367, 23.893], [1.872, 9.764, 24.308], [10.356, 6.725, 15.087], [1.968, 6.125, 20.643], [5.102, 10.237, 16.173], [10.649, 3.432, 15.309], [4.803, 7.64, 16.28], [8.445, 6.707, 16.164], [6.297, 3.397, 15.778], [0.328, 0.523, 18.602], [6.689, 8.498, 14.617], [6.303, 9.442, 12.684], [5.198, 4.724, 16.83], [7.974, 2.226, 12.449], [1.016, 3.077, 11.371], [4.61, 1.86, 12.924], [3.365, 0.211, 14.132], [4.612, 2.463, 15.29], [8.982, 5.849, 20.62], [9.304, 2.139, 15.99], [10.526, 0.344, 16.443], [2.125, 9.974, 16.854], [5.724, 7.715, 19.326], [9.972, 9.323, 14.997]]}, "notes_on_the_results": {"known_limit": "Where our DFT code holds a lanthanide's 4f shell in the core, it uses pslibrary's PAW files with an added f projector. That projector was set by agreement with VASP, so a repeat in VASP isn't wholly independent. "}, "run_times": ["melt and quench of 2 cells with the learned potential PET-MAD, 64 runs (166 atoms): 2,064 to 7,037 s each on 4 vCPUs (AMD EPYC, Intel Xeon).", "r²SCAN relaxation in our DFT code, 128 runs (166 atoms): 518 to 2,985 s each on 16 vCPUs (AMD EPYC, Intel Xeon).", "HSE06 single point in our DFT code, 4 runs (166 atoms): 875 to 1,582 s each on 16 vCPUs (AMD EPYC, Intel Xeon)."]}